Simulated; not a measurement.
{"formula": "GdTa7O19", "space_group": "P-6c2", "property": "thermal expansion", "method": {"name": "the quasi-harmonic approximation to first order (Grüneisen's relation), by finite displacements in r²SCAN", "program": "The DFT code for the forces and stresses, with our own scripts for the phonons and their sums", "known_error": "In our test of r²SCAN on 31 insulators without moments, mostly simple and all bonded in three dimensions, the mean coefficient near 300 K was typically 9% from the measured one, and nine in ten were within 20%, while the seven whose axes were compared, all uniaxial, were typically 1 × 10⁻⁶/K off along an axis and 4 at worst, which a crystal that expands more may exceed."}, "notes": ["The phonons are frozen waves at 2 special wavevectors, in supercells of up to 108 atoms, with the crystal pulled and pushed by up to 0.8%.", "The modes and the stiffness are kept as at 0 K, so above 300 K a real crystal's coefficient usually rises further than these do.", "The full quasi-harmonic approximation, which lets the crystal soften as it swells, tends to overshoot in insulators. Here the full approximation takes each frequency as a straight line in the strain. In our test on seven cubic crystals, a fifth to a third of its rise over the first-order value came from that simplification.", "The listed modes are at the volume of 0 K, and their Grüneisen parameters are for pressure from all sides. A single mode's is less sure than a group's, above all at a low frequency.", "Left out are defects, melting and other changes of phase, and any anharmonicity beyond the modes' shift with strain.", "The spins are held in their order of 0 K at every temperature, so the change of volume as that order is lost, as in Invar, is left out too, as is their heat capacity.", "Heat's excitation of an ion's low-lying d or f levels isn't calculated, so where such levels are unequally filled the axes can be far off.", "A mean coefficient is over the directions, and at one temperature unless a range is named. The bulk moduli are Reuss's bound. Those at 0 and 300 K are the static lattice's at those temperatures' volumes, so they have only the softening that comes from swelling. The modes are grouped by frequency, and their Grüneisen parameters are weighted by heat capacity. Those, the thermal pressures and any compliances are at the volume of 0 K with zero-point motion, and the mean coefficient is the thermal pressure over three times the modulus there.", "The values leave out spin–orbit coupling.", "The remaining notes are on the crystal's structure and ground state.", "In a wide-gap oxide of Ti, V, Nb, Ta, Mo or W, the gap in r²SCAN is typically 0 to 15% below the measured edge of absorption, by our tests.", "With spin–orbit coupling a gap in r²SCAN is usually too narrow, so it needn't be nearer the real one than the gap without.", "r²SCAN can choose the wrong magnetic order, or give one to a crystal that really has none."], "caution": "The crystal's structure or ground state is in some doubt; see the notes after the results.", "structure": {"cell": {"a": 6.219, "c": 19.933}, "sites": [["Gd", "2a", 0, 0, 0], ["Ta", "2c", "1/3", "2/3", 0], ["Ta", "12l", 0.0268, 0.3338, 0.1559], ["O", "4g", 0, 0, 0.1315], ["O", "4h", "1/3", "2/3", 0.1669], ["O", "6k", 0.044, 0.2899, 0.25], ["O", "12l", 0.0969, 0.3809, 0.0563], ["O", "12l", 0.4205, 0.0871, 0.6534]], "relaxed_in": "r²SCAN", "starting_structure": "a calculated one from the Materials Project"}, "values": {"mean_linear_expansion_at_300_K_1e-6_per_K": 5.8, "expansion_by_axis_at_300_K_1e-6_per_K": {"a": 8.8, "b": 8.8, "c": -0.2}, "thermal_pressure_by_axis_at_300_K_MPa_per_K": {"a": 4.4, "b": 4.4, "c": 1.7}, "compliances_at_0_K_per_TPa": {"S11 + S12": 2.22, "S13": -0.56, "S33": 2.81}, "mean_linear_expansion_by_temperature_1e-6_per_K": {"100 K": 3.2, "200 K": 4.8, "300 K": 5.8, "400 K": 6.4, "500 K": 6.8, "700 K": 7.1, "1000 K": 7.4, "1300 K": 7.4}, "mean_linear_expansion_from_300_to_1000_K_1e-6_per_K": 6.9, "fully_quasi_harmonic_expansion_at_300_K_1e-6_per_K": 6.5, "mean_gruneisen_parameter_at_300_K": 1.39, "mean_frequency_by_third_of_the_modes_cm-1": {"lowest": 141, "middle": 322, "highest": 658}, "gruneisen_parameter_by_third_of_the_modes": {"lowest": 1.8, "middle": 0.9, "highest": 1.6}, "part_of_mean_expansion_by_third_of_the_modes_1e-6_per_K": {"lowest": 3.1, "middle": 1.3, "highest": 1.4}, "thermal_pressure_at_300_K_MPa_per_K": 3.5, "zero_point_swelling_percent_of_volume": 0.55, "volume_at_300_K_Å3_per_atom": 12.47, "density_at_300_K_g_per_cm3": 8.52, "static_bulk_modulus_GPa": 203, "bulk_modulus_at_0_K_GPa": 200, "bulk_modulus_at_300_K_GPa": 198, "heat_capacity_at_constant_pressure_at_300_K_J_per_K_mol_atoms": 18.9, "specific_heat_at_300_K_J_per_g_K": 0.295, "calculated_wavevectors": [{"at": "A", "percent_of_zone": 25.0, "modes_as_cm-1_and_gruneisen_parameter": [[25, -0.1], [25, -0.1], [25, -0.1], [25, -0.1], [54, 1.4], [54, 1.4], [56, -0.4], [56, -0.4], [56, -0.4], [56, -0.4], [79, 6.5], [79, 6.5], [82, 1.1], [82, 1.1], [82, 1.1], [82, 1.1], [110, 0.9], [110, 0.9], [110, 0.9], [110, 0.9], [145, 0.3], [145, 0.3], [157, 1.6], [157, 1.6], [157, 1.6], [157, 1.6], [158, 1.1], [158, 1.1], [159, 2.2], [159, 2.2], [159, 2.2], [159, 2.2], [166, 0.9], [166, 0.9], [170, 1.59], [170, 1.59], [170, 1.59], [170, 1.59], [183, 0.11], [183, 0.11], [183, 0.11], [183, 0.11], [192, -1.93], [192, -1.93], [206, -0.78], [206, -0.78], [206, -0.78], [206, -0.78], [207, -0.51], [207, -0.51], [218, 1.09], [218, 1.09], [222, 0.5], [222, 0.5], [234, 1.25], [234, 1.25], [235, 0.01], [235, 0.01], [235, 0.01], [235, 0.01], [241, 0.69], [241, 0.69], [263, 0.87], [263, 0.87], [263, 0.87], [263, 0.87], [283, 1.37], [283, 1.37], [283, 1.37], [283, 1.37], [298, 0.26], [298, 0.26], [303, 0.86], [303, 0.86], [303, 0.86], [303, 0.86], [315, 1.37], [315, 1.37], [318, 0.84], [318, 0.84], [318, 0.84], [318, 0.84], [327, 1.34], [327, 1.34], [342, 0.56], [342, 0.56], [342, 0.56], [342, 0.56], [350, 0.37], [350, 0.37], [353, 1.13], [353, 1.13], [353, 1.13], [353, 1.13], [385, 1.33], [385, 1.33], [385, 1.33], [385, 1.33], [392, 0.58], [392, 0.58], [402, 1.48], [402, 1.48], [402, 1.48], [402, 1.48], [414, 0.58], [414, 0.58], [431, 0.29], [431, 0.29], [464, 0.61], [464, 0.61], [471, 0.32], [471, 0.32], [472, 2.59], [472, 2.59], [472, 2.59], [472, 2.59], [482, 0.8], [482, 0.8], [494, 2.34], [494, 2.34], [494, 2.34], [494, 2.34], [539, 2.24], [539, 2.24], [539, 2.24], [539, 2.24], [570, 1.01], [570, 1.01], [606, 1.77], [606, 1.77], [606, 1.77], [606, 1.77], [623, 1.87], [623, 1.87], [629, 1.83], [629, 1.83], [650, 1.64], [650, 1.64], [650, 1.64], [650, 1.64], [674, 1.58], [674, 1.58], [674, 1.58], [674, 1.58], [701, 1.71], [701, 1.71], [701, 1.71], [701, 1.71], [759, 1.36], [759, 1.36], [849, 1.29], [849, 1.29], [877, 1.05], [877, 1.05], [877, 1.05], [877, 1.05], [917, 1.01], [917, 1.01], [917, 1.01], [917, 1.01], [986, 0.96], [986, 0.96]]}, {"at": "L", "percent_of_zone": 75.0, "modes_as_cm-1_and_gruneisen_parameter": [[39, 19.0], [39, 19.0], [51, 12.0], [51, 12.0], [69, 3.3], [69, 3.3], [75, 1.4], [75, 1.4], [81, 0.9], [81, 0.9], [88, 2.9], [88, 2.9], [88, 3.7], [88, 3.7], [95, 2.2], [95, 2.2], [103, 1.7], [103, 1.7], [115, 0.4], [115, 0.4], [123, 1.4], [123, 1.4], [125, 1.5], [125, 1.5], [137, -1.0], [137, -1.0], [153, -0.3], [153, -0.3], [158, 0.2], [158, 0.2], [163, 0.0], [163, 0.0], [164, -0.1], [164, -0.1], [170, 0.07], [170, 0.07], [177, 0.22], [177, 0.22], [185, 0.6], [185, 0.6], [187, 1.59], [187, 1.59], [199, 0.62], [199, 0.62], [202, 0.44], [202, 0.44], [216, -0.01], [216, -0.01], [223, 0.48], [223, 0.48], [226, 0.28], [226, 0.28], [231, 0.03], [231, 0.03], [234, 0.29], [234, 0.29], [234, 0.42], [234, 0.42], [248, 0.38], [248, 0.38], [253, 0.04], [253, 0.04], [259, 1.15], [259, 1.15], [268, 1.35], [268, 1.35], [272, 0.32], [272, 0.32], [279, 0.83], [279, 0.83], [285, 1.69], [285, 1.69], [289, 0.89], [289, 0.89], [295, 0.86], [295, 0.86], [297, 1.04], [297, 1.04], [310, 0.86], [310, 0.86], [314, 0.56], [314, 0.56], [317, 0.53], [317, 0.53], [320, 0.92], [320, 0.92], [327, 1.46], [327, 1.46], [337, 1.35], [337, 1.35], [357, 0.62], [357, 0.62], [368, 0.77], [368, 0.77], [372, 1.28], [372, 1.28], [375, 1.11], [375, 1.11], [398, 1.21], [398, 1.21], [401, 0.77], [401, 0.77], [409, 1.07], [409, 1.07], [415, 1.36], [415, 1.36], [444, 0.36], [444, 0.36], [448, 0.91], [448, 0.91], [457, 1.04], [457, 1.04], [483, 1.13], [483, 1.13], [487, 1.25], [487, 1.25], [500, 2.31], [500, 2.31], [523, 2.28], [523, 2.28], [533, 2.06], [533, 2.06], [557, 2.07], [557, 2.07], [564, 1.28], [564, 1.28], [588, 1.8], [588, 1.8], [601, 1.77], [601, 1.77], [609, 1.82], [609, 1.82], [621, 1.7], [621, 1.7], [644, 1.57], [644, 1.57], [649, 1.66], [649, 1.66], [664, 1.66], [664, 1.66], [668, 1.67], [668, 1.67], [698, 1.67], [698, 1.67], [717, 1.51], [717, 1.51], [724, 1.58], [724, 1.58], [768, 1.32], [768, 1.32], [822, 1.21], [822, 1.21], [849, 1.06], [849, 1.06], [875, 1.14], [875, 1.14], [885, 0.98], [885, 0.98], [907, 0.99], [907, 0.99], [937, 0.96], [937, 0.96]]}]}, "ground_state": {"method": "r²SCAN", "program": "dft", "energy_above_hull_meV_per_atom": 0, "magnetic_order": "ferromagnetic", "kind_of_order_is_decided_in_this_method": false}, "notes_on_the_results": {"notes": ["As a check, a set that samples the zone more coarsely (one special wavevector, in a supercell of 108 atoms) gives a mean coefficient of 6.4 × 10⁻⁶/K and a mean Grüneisen parameter of 1.54, both at 300 K. Along an axis the two sets' coefficients differ by up to 0.8 × 10⁻⁶/K. Both sets were chosen from the lattice alone, since none of the learned potentials could guide the choice.", "In the coarser set of wavevectors, the Grüneisen parameters of the groups of modes differ by up to 0.36, and their mean frequencies by up to 1%.", "Modes with a negative Grüneisen parameter cancel 2% of what the rest adds to the mean coefficient. In the coarser set that share is 3%.", "In DFT the crystal has no imaginary mode at the wavevectors that were calculated for these numbers, at the volume that it has at rest. But in the learned potential PET-OMat, which relaxes the structure in place of DFT, the crystal has modes that are very soft or change very steeply with strain. If it has a very soft mode after all, so few wavevectors miss what that adds.", "A separate calculation of its harmonic spectrum, by frozen waves, found no imaginary mode at its own wavevectors.", "The remaining notes are on the crystal's structure and ground state.", "The magnetic order is undecided, since the lowest states are too close to rank with confidence.", "The ground state's band edges weren't searched for again with spin–orbit coupling, so its gap with that may be too wide."]}, "run_times": {"this_property": ["The learned potential PET-OMat, relaxation, and quasi-harmonic phonons in supercells (54-atom unit cell): 7.9 min on 16 vCPUs (AMD EPYC).", "r²SCAN single point, 428 runs (spin-polarised): from 35 s (54 atoms, 50 k-points) to 4.7 min (108 atoms, 16 k-points) on 16 vCPUs, summing to 12 h.", "Together these used 202 vCPU-hours."]}}